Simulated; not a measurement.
{"subject": "A step of wet etching: the Si–N bond of Si(NH₂)(OH)₂–NHSiH₃, attacked in water by F⁻ with NH₄⁺, with 3 further water molecules", "context": "The cluster is a free molecule that stands for one site of silicon nitride, with no lattice to hold it. The etchant is met in ammonium fluoride. Clusters and etchants are crossed systematically, so this needn't be a workable etch, and one step's rate isn't a film's etch rate.", "cluster_smiles": "N[Si:1](O)(O)[NH:2][SiH3]", "etchant_smiles": "[F-:3].[NH4+]", "numbered_atoms": "1 is the centre, 2 leaves it, and 3 or an atom like it attacks. Protons on N, O, S and halogens are free to move, so the names are of the starting forms.", "total_charge": 0, "method": {"search": "A learned potential (OrbMol-v2), with a correction for the solvent that we fitted to DFT, searched at random for the complexes, intermediates and saddles, with protons passing directly or by way of the other molecules. It kept only paths on which the named etchant breaks the named bond, though a water may bind the centre too, and which leave the cluster's other bonds whole. So an attack by another of the molecules, on another bond or on a capping group may be faster. Most of that search ran on a quicker network that we taught to copy the potential, which then refined the lowest. All structures are closed shells, so no path by way of radicals, or of the solid's own electrons and holes, was searched.", "structures_and_vibrations": "B3LYP-D4 in PySCF, in a C-PCM continuum of water with SMD's radii (but at least 2 Å for metals), then converged the lowest candidates, followed each saddle downhill to both its ends by relaxations in short steps, and gave the vibrations, by differences of its forces. Its basis is def2-SVP on H to F, and def2-TZVP on heavier atoms without the main groups' f functions, with diffuse functions on N, chalcogens and halogens. Every structure, vibration and energy here is from DFT or beyond. ", "energies": "Final energies are single points by PySCF, in the def2-TZVPD basis with density fitting, in SMD's continuum of water at 25 °C, with SMD18's radii for Br and I and at least 2 Å for each metal. Elements past Kr have def2's scalar-relativistic core potentials, and there is no other relativity, no spin–orbit coupling and no counterpoise correction. The second continuum is C-PCM, with 1.2 times the van der Waals radii (1.32 Å for H, and at least 2.4 Å for metals) and no surface tensions. The values in a vacuum are on the same structures. There most ions with two or more negative charges don't bind their last electrons, which only the basis holds in. CCSD(T) is a composite estimate of its basis limit in a vacuum, with ωB97M-V's solvation energy added: Hartree–Fock in quadruple zeta, MP2's correlation extrapolated from triple and quadruple zeta (both by PySCF), and Psi4's DLPNO-CCSD(T) less its local MP2 in triple zeta, with its normal cut-offs, but for a tight one on pairs and looser ones on triples. The bases are jun-cc-pV(n+d)Z for H, B to F and Al to Cl, cc-pwCVnZ for the d block, and aug-cc-pwCVnZ less its highest diffuse shell for the heavier p block, with core potentials from Cu on. The d block's outer cores and the heavier p block's d shells are correlated, and other cores are frozen. On 14 small reactions of ours, the local approximation was 0.014 eV (0.6% of their mean size) from canonical CCSD(T) on average, and at most 0.04 eV (3%), and bound every complex a little too weakly.", "charges_and_bond_orders": "Charges, Wiberg's bond orders (both in intrinsic atomic orbitals) and frontier levels are ωB97M-V's in SMD. Atoms are numbered by their lines in that point's own structure, and angles are in degrees.", "free_energies": "A free energy adds to each method's energy the zero-point and thermal terms of a rigid rotor and harmonic oscillator, with Grimme's free-rotor entropy for soft modes, at 1 mol/L. Each state is the lowest arrangement that was found for it, with no symmetry number or entropy of conformers, so values are for one bond. Changes of conformer and of hydrogen bonds, the moves of protons away from an intermediate's centre or within the reactants' and products' complexes, and a metal's uptake of water are all taken to be fast.", "barriers_and_rates": "The barrier is the largest rise in free energy along the path, from the separate reactants, their complex, or any intermediate that is reached before that rise's top. B3LYP-D4, with estimated thermal terms, judges which minima off the path are so reached. But where such a minimum seemed deep enough to raise the barrier, and its way in lay within about 30 kJ/mol of that top, ωB97M-V at 25 °C settles it for all methods. Every method's barrier is along the path that is lowest by ωB97M-V, which needn't be its own lowest. Rates are Eyring's, with no tunnelling or recrossing. The continuum is that of pure water at 25 °C at every temperature, which is a rough stand-in for a hot or concentrated bath, and its own entropy is counted in the energy. Bringing molecules together costs a gas's entropy here, so a barrier from the separate reactants probably grows too fast with temperature, by roughly 15 kJ/mol in 100 K, and these rates give no reliable activation energy."}, "known_errors": "These calculations missed their check against measurements, in every method. On 31 measured rates of molecules in water, ωB97M-V's barriers are 13 kJ/mol (17%) off on average, which is over a hundredfold in rate. It orders 49 of 53 clearly different pairs of molecules' rates rightly, but its differences are about as far off as the measured ones are large. Against 19 etch rates of Si, Ge and their compounds, each taken as one site's barrier, it's 27 kJ/mol (30%) off, and orders only 16 of 21 clear pairs rightly, so it doesn't predict selectivities. Its 22 activation energies are 30 kJ/mol (51%) too low on average. No molecule tested an oxidation, fluoride's attack on Si, or any bond of Si or Ge but Si–O, and nothing tested HfO₂, ZrO₂, a low-k film or any III–V compound but AlN. For Si–N bonds, ωB97M-V's barriers are 38 kJ/mol (40%) too low on average against six etch rates of silicon nitride, and they wrongly make it faster than silica in dilute HF. In our own tests, three new searches in place of the one, with an earlier and less thorough way of following them up, moved 102 barriers by 4 kJ/mol (6%) on average, 13 of them by over 10, and by at most 26. Converging and vibrating the structures again in a triple-zeta basis on every atom moved 21 smaller cases' barriers by 1.2 kJ/mol (1.4%) on average, and by at most 4. The forces leave out the grid's response. Adding it, on a finer grid, moved 34 structures' free energies by 0.3 kJ/mol on average (0.4% of a typical barrier), and by at most 3.", "separate_reactants": {"about": "The zero of every level is the cluster alone at 1 mol/L, and the etchant together with its waters at 1 mol/L, each in the continuum. That leaves out the coming together of F⁻ and NH₄⁺ from a dilute bath, whose free energy is −6 kJ/mol by ωB97M-V at 1 mol/L, from three waters round each. The etchant's waters are arranged as in a further search, for forms with fewer hydrogen bonds, whose softer vibrations lower the free energy. ", "cluster": {"centre": "Si2", "centre's_charge": 1.86, "centre's_neighbours": [{"atoms": "Si2–N5", "group": "NH(Si), which leaves", "length_ang": 1.712, "bond_order": 0.77, "charge": -1.21, "hydrogen_bonds_accepted": 0}, {"atoms": "Si2–N1", "group": "NH₂", "length_ang": 1.702, "bond_order": 0.82, "charge": -1.06, "hydrogen_bonds_accepted": 0, "angle_from_the_leaving_atom": 106}, {"atoms": "Si2–O3", "group": "OH", "length_ang": 1.654, "bond_order": 0.73, "charge": -0.92, "hydrogen_bonds_accepted": 0, "angle_from_the_leaving_atom": 109}, {"atoms": "Si2–O4", "group": "OH", "length_ang": 1.652, "bond_order": 0.73, "charge": -0.92, "hydrogen_bonds_accepted": 0, "angle_from_the_leaving_atom": 116}], "highest_filled_eV": -9.801, "lowest_empty_eV": 0.714}, "etchant_with_its_waters": {"molecules": "F⁻ + NH₄⁺ + 3 H₂O", "highest_filled_eV": -11.274, "imaginary_modes_counted_as_real_per_cm": ["50i", "33i", "23i", "15i"]}}, "mechanism": "associative: the centre takes a new group, and the bond breaks afterwards", "lowest_path_found": [{"point": "the reactants' complex", "molecules": "Si₂H₈N₂O₂ + F⁻ + NH₄⁺ + 3 H₂O", "free_energy_at_25_C_kJ_per_mol": {"ωB97M-V": 34.9, "PBE0-D3(BJ)": 23.3, "r²SCAN-D4": 19.4, "LC-ωPBE-D3(BJ)": 33.5, "ωB97M-V in C-PCM": 31.8}, "energy_without_thermal_terms_by_ωB97M-V_kJ_per_mol": -53.0, "centre": "Si2", "centre's_charge": 1.83, "centre's_neighbours": [{"atoms": "Si2–N5", "group": "NH(Si), which leaves", "length_ang": 1.706, "bond_order": 0.79, "charge": -1.2, "hydrogen_bonds_accepted": 0}, {"atoms": "Si2–N1", "group": "NH₃", "length_ang": 1.866, "bond_order": 0.49, "charge": -0.8, "hydrogen_bonds_accepted": 0, "angle_from_the_leaving_atom": 106}, {"atoms": "Si2–O3", "group": "O", "length_ang": 1.581, "bond_order": 0.98, "charge": -1.05, "hydrogen_bonds_accepted": 3, "angle_from_the_leaving_atom": 116}, {"atoms": "Si2–O4", "group": "OH", "length_ang": 1.63, "bond_order": 0.79, "charge": -0.95, "hydrogen_bonds_accepted": 0, "angle_from_the_leaving_atom": 108}]}, {"point": "saddle 1", "what": "Between the two ends of its descents, Si2–F7 forms.", "unstable_mode_per_cm": "124i", "that_mode_mostly_changes": ["Si2–F7"], "free_energy_at_25_C_kJ_per_mol": {"ωB97M-V": 50.0, "PBE0-D3(BJ)": 52.8, "r²SCAN-D4": 46.6, "LC-ωPBE-D3(BJ)": 58.0, "ωB97M-V in C-PCM": 48.9}, "energy_without_thermal_terms_by_ωB97M-V_kJ_per_mol": -33.3, "centre": "Si2", "centre's_charge": 1.83, "centre's_neighbours": [{"atoms": "Si2–N5", "group": "NH(Si), which leaves", "length_ang": 1.72, "bond_order": 0.77, "charge": -1.19, "hydrogen_bonds_accepted": 0}, {"atoms": "Si2–N1", "group": "NH₂", "length_ang": 1.74, "bond_order": 0.74, "charge": -1.0, "hydrogen_bonds_accepted": 1, "angle_from_the_leaving_atom": 120}, {"atoms": "Si2–O3", "group": "OH", "length_ang": 1.672, "bond_order": 0.69, "charge": -0.89, "hydrogen_bonds_accepted": 1, "angle_from_the_leaving_atom": 114}, {"atoms": "Si2–O4", "group": "OH", "length_ang": 1.679, "bond_order": 0.69, "charge": -0.94, "hydrogen_bonds_accepted": 0, "angle_from_the_leaving_atom": 104}, {"atoms": "Si2–F7", "group": "F", "length_ang": 2.312, "bond_order": 0.16, "charge": -0.66, "hydrogen_bonds_accepted": 2, "angle_from_the_leaving_atom": 79}]}, {"point": "intermediate 1", "what": "an adduct", "molecules": "Si₂H₈N₂O₂F⁻ + NH₄⁺ + 3 H₂O", "free_energy_at_25_C_kJ_per_mol": {"ωB97M-V": 38.6, "PBE0-D3(BJ)": 37.7, "r²SCAN-D4": 32.5, "LC-ωPBE-D3(BJ)": 47.1, "ωB97M-V in C-PCM": 27.0}, "energy_without_thermal_terms_by_ωB97M-V_kJ_per_mol": -54.1, "centre": "Si2", "centre's_charge": 1.82, "centre's_neighbours": [{"atoms": "Si2–N5", "group": "NH(Si), which leaves", "length_ang": 1.745, "bond_order": 0.74, "charge": -1.18, "hydrogen_bonds_accepted": 0}, {"atoms": "Si2–N1", "group": "NH₂", "length_ang": 1.756, "bond_order": 0.72, "charge": -1.01, "hydrogen_bonds_accepted": 1, "angle_from_the_leaving_atom": 125}, {"atoms": "Si2–O3", "group": "OH", "length_ang": 1.768, "bond_order": 0.55, "charge": -0.91, "hydrogen_bonds_accepted": 1, "angle_from_the_leaving_atom": 95}, {"atoms": "Si2–O4", "group": "OH", "length_ang": 1.714, "bond_order": 0.64, "charge": -0.89, "hydrogen_bonds_accepted": 1, "angle_from_the_leaving_atom": 117}, {"atoms": "Si2–F7", "group": "F", "length_ang": 1.776, "bond_order": 0.43, "charge": -0.66, "hydrogen_bonds_accepted": 0, "angle_from_the_leaving_atom": 88}]}, {"point": "saddle 2", "what": "Between the two ends of its descents, H27 moves from N8 to N5.", "unstable_mode_per_cm": "1118i", "that_mode_mostly_changes": ["N5–H27", "N8–H27"], "free_energy_at_25_C_kJ_per_mol": {"ωB97M-V": 54.8, "PBE0-D3(BJ)": 48.3, "r²SCAN-D4": 41.1, "LC-ωPBE-D3(BJ)": 58.0, "ωB97M-V in C-PCM": 50.1}, "energy_without_thermal_terms_by_ωB97M-V_kJ_per_mol": -28.3, "centre": "Si2", "centre's_charge": 1.83, "centre's_neighbours": [{"atoms": "Si2–N5", "group": "NH(Si), which leaves", "length_ang": 1.882, "bond_order": 0.52, "charge": -1.07, "hydrogen_bonds_accepted": 1}, {"atoms": "Si2–N1", "group": "NH₂", "length_ang": 1.75, "bond_order": 0.74, "charge": -1.01, "hydrogen_bonds_accepted": 1, "angle_from_the_leaving_atom": 93}, {"atoms": "Si2–O3", "group": "OH", "length_ang": 1.682, "bond_order": 0.71, "charge": -0.92, "hydrogen_bonds_accepted": 0, "angle_from_the_leaving_atom": 91}, {"atoms": "Si2–O4", "group": "OH", "length_ang": 1.693, "bond_order": 0.66, "charge": -0.88, "hydrogen_bonds_accepted": 1, "angle_from_the_leaving_atom": 88}, {"atoms": "Si2–F7", "group": "F", "length_ang": 1.774, "bond_order": 0.45, "charge": -0.64, "hydrogen_bonds_accepted": 1, "angle_from_the_leaving_atom": 177}], "other_changing_bonds": [{"atoms": "N5–H27", "length_ang": 1.325, "bond_order": 0.41}, {"atoms": "N8–H27", "length_ang": 1.286, "bond_order": 0.45}]}, {"point": "intermediate 2", "what": "an adduct", "molecules": "Si₂H₉N₂O₂F + NH₃ + 3 H₂O", "free_energy_at_25_C_kJ_per_mol": {"ωB97M-V": 28.8, "PBE0-D3(BJ)": 29.6, "r²SCAN-D4": 24.3, "LC-ωPBE-D3(BJ)": 36.1, "ωB97M-V in C-PCM": 18.7}, "energy_without_thermal_terms_by_ωB97M-V_kJ_per_mol": -57.8, "centre": "Si2", "centre's_charge": 1.85, "centre's_neighbours": [{"atoms": "Si2–N5", "group": "NH₂(Si), which leaves", "length_ang": 2.005, "bond_order": 0.4, "charge": -0.95, "hydrogen_bonds_accepted": 0}, {"atoms": "Si2–N1", "group": "NH₂", "length_ang": 1.746, "bond_order": 0.74, "charge": -1.01, "hydrogen_bonds_accepted": 1, "angle_from_the_leaving_atom": 90}, {"atoms": "Si2–O3", "group": "OH", "length_ang": 1.663, "bond_order": 0.71, "charge": -0.91, "hydrogen_bonds_accepted": 1, "angle_from_the_leaving_atom": 86}, {"atoms": "Si2–O4", "group": "OH", "length_ang": 1.68, "bond_order": 0.7, "charge": -0.92, "hydrogen_bonds_accepted": 0, "angle_from_the_leaving_atom": 86}, {"atoms": "Si2–F7", "group": "F", "length_ang": 1.712, "bond_order": 0.5, "charge": -0.65, "hydrogen_bonds_accepted": 0, "angle_from_the_leaving_atom": 178}]}, {"point": "saddle 3", "what": "Between the two ends of its descents, Si2–N5 breaks and H20 moves from O3 to N8.", "unstable_mode_per_cm": "79i", "that_mode_mostly_changes": ["Si2–N5"], "free_energy_at_25_C_kJ_per_mol": {"ωB97M-V": 35.9, "PBE0-D3(BJ)": 37.3, "r²SCAN-D4": 31.0, "LC-ωPBE-D3(BJ)": 48.6, "ωB97M-V in C-PCM": 26.0}, "energy_without_thermal_terms_by_ωB97M-V_kJ_per_mol": -35.8, "centre": "Si2", "centre's_charge": 1.92, "centre's_neighbours": [{"atoms": "Si2–N5", "group": "NH₂(Si), which leaves", "length_ang": 2.764, "bond_order": 0.1, "charge": -1.01, "hydrogen_bonds_accepted": 0}, {"atoms": "Si2–N1", "group": "NH₂", "length_ang": 1.726, "bond_order": 0.76, "charge": -1.02, "hydrogen_bonds_accepted": 1, "angle_from_the_leaving_atom": 79}, {"atoms": "Si2–O3", "group": "OH", "length_ang": 1.613, "bond_order": 0.81, "charge": -0.93, "hydrogen_bonds_accepted": 1, "angle_from_the_leaving_atom": 82}, {"atoms": "Si2–O4", "group": "OH", "length_ang": 1.648, "bond_order": 0.73, "charge": -0.91, "hydrogen_bonds_accepted": 0, "angle_from_the_leaving_atom": 77}, {"atoms": "Si2–F7", "group": "F", "length_ang": 1.643, "bond_order": 0.58, "charge": -0.61, "hydrogen_bonds_accepted": 0, "angle_from_the_leaving_atom": 177}], "other_changing_bonds": [{"atoms": "O3–H20", "length_ang": 1.042, "bond_order": 0.62}, {"atoms": "N8–H20", "length_ang": 1.579, "bond_order": 0.22}]}, {"point": "the products' complex", "molecules": "SiH₆NO₃F + SiH₅N + NH₃ + 2 H₂O", "free_energy_at_25_C_kJ_per_mol": {"ωB97M-V": -31.0, "PBE0-D3(BJ)": -27.0, "r²SCAN-D4": -37.2, "LC-ωPBE-D3(BJ)": -22.7, "ωB97M-V in C-PCM": -35.8}, "energy_without_thermal_terms_by_ωB97M-V_kJ_per_mol": -110.5, "centre": "Si2", "centre's_charge": 1.89, "centre's_neighbours": [{"atoms": "Si2–N5", "group": "NH₂(Si), which leaves", "length_ang": 3.89, "bond_order": 0, "charge": -1.0, "hydrogen_bonds_accepted": 1}, {"atoms": "Si2–N1", "group": "NH₃", "length_ang": 1.976, "bond_order": 0.4, "charge": -0.77, "hydrogen_bonds_accepted": 0}, {"atoms": "Si2–O3", "group": "OH", "length_ang": 1.66, "bond_order": 0.73, "charge": -0.95, "hydrogen_bonds_accepted": 0}, {"atoms": "Si2–O4", "group": "OH", "length_ang": 1.676, "bond_order": 0.7, "charge": -0.93, "hydrogen_bonds_accepted": 0}, {"atoms": "Si2–F7", "group": "F", "length_ang": 1.712, "bond_order": 0.51, "charge": -0.65, "hydrogen_bonds_accepted": 0}, {"atoms": "Si2–O11", "group": "OH", "length_ang": 1.661, "bond_order": 0.7, "charge": -0.92, "hydrogen_bonds_accepted": 1}]}], "another_path": {"mechanism": "associative: the centre takes a new group, and the bond breaks afterwards", "points": ["the reactants' complex", {"point": "saddle 4", "what": "Between the two ends of its descents, Si2–F7 forms.", "unstable_mode_per_cm": "74i", "that_mode_mostly_changes": ["Si2–F7"], "free_energy_at_25_C_kJ_per_mol": {"ωB97M-V": 61.6, "PBE0-D3(BJ)": 59.1, "r²SCAN-D4": 51.4, "LC-ωPBE-D3(BJ)": 64.8, "ωB97M-V in C-PCM": 59.2}, "energy_without_thermal_terms_by_ωB97M-V_kJ_per_mol": -21.4, "centre": "Si2", "centre's_charge": 1.82, "centre's_neighbours": [{"atoms": "Si2–N5", "group": "NH(Si), which leaves", "length_ang": 1.712, "bond_order": 0.78, "charge": -1.19, "hydrogen_bonds_accepted": 0}, {"atoms": "Si2–N1", "group": "NH₃", "length_ang": 1.878, "bond_order": 0.5, "charge": -0.78, "hydrogen_bonds_accepted": 0, "angle_from_the_leaving_atom": 100}, {"atoms": "Si2–O3", "group": "O", "length_ang": 1.584, "bond_order": 0.96, "charge": -1.03, "hydrogen_bonds_accepted": 3, "angle_from_the_leaving_atom": 119}, {"atoms": "Si2–O4", "group": "OH", "length_ang": 1.652, "bond_order": 0.74, "charge": -0.93, "hydrogen_bonds_accepted": 0, "angle_from_the_leaving_atom": 115}, {"atoms": "Si2–F7", "group": "F", "length_ang": 2.603, "bond_order": 0.09, "charge": -0.71, "hydrogen_bonds_accepted": 1, "angle_from_the_leaving_atom": 76}]}, {"point": "intermediate 3", "what": "an adduct", "molecules": "Si₂H₈N₂O₂F⁻ + NH₄⁺ + 3 H₂O", "free_energy_at_25_C_kJ_per_mol": {"ωB97M-V": 14.2, "PBE0-D3(BJ)": 10.4, "r²SCAN-D4": 2.5, "LC-ωPBE-D3(BJ)": 16.9, "ωB97M-V in C-PCM": 11.7}, "energy_without_thermal_terms_by_ωB97M-V_kJ_per_mol": -68.4, "centre": "Si2", "centre's_charge": 1.82, "centre's_neighbours": [{"atoms": "Si2–N5", "group": "NH(Si), which leaves", "length_ang": 1.743, "bond_order": 0.73, "charge": -1.19, "hydrogen_bonds_accepted": 0}, {"atoms": "Si2–N1", "group": "NH₃", "length_ang": 2.029, "bond_order": 0.38, "charge": -0.77, "hydrogen_bonds_accepted": 0, "angle_from_the_leaving_atom": 89}, {"atoms": "Si2–O3", "group": "O", "length_ang": 1.624, "bond_order": 0.82, "charge": -1.03, "hydrogen_bonds_accepted": 3, "angle_from_the_leaving_atom": 121}, {"atoms": "Si2–O4", "group": "OH", "length_ang": 1.69, "bond_order": 0.69, "charge": -0.93, "hydrogen_bonds_accepted": 0, "angle_from_the_leaving_atom": 120}, {"atoms": "Si2–F7", "group": "F", "length_ang": 1.746, "bond_order": 0.46, "charge": -0.65, "hydrogen_bonds_accepted": 0, "angle_from_the_leaving_atom": 90}], "imaginary_modes_counted_as_real_per_cm": ["20i"]}, {"point": "saddle 5", "what": "Between the two ends of its descents, H23 moves from N8 to N5.", "unstable_mode_per_cm": "962i", "that_mode_mostly_changes": ["N8–H23", "N5–H23"], "free_energy_at_25_C_kJ_per_mol": {"ωB97M-V": 69.5, "PBE0-D3(BJ)": 60.7, "r²SCAN-D4": 50.4, "LC-ωPBE-D3(BJ)": 71.2, "ωB97M-V in C-PCM": 70.1}, "energy_without_thermal_terms_by_ωB97M-V_kJ_per_mol": -8.8, "centre": "Si2", "centre's_charge": 1.83, "centre's_neighbours": [{"atoms": "Si2–N5", "group": "NH₂(Si), which leaves", "length_ang": 1.824, "bond_order": 0.56, "charge": -1.06, "hydrogen_bonds_accepted": 0}, {"atoms": "Si2–N1", "group": "NH₃", "length_ang": 2.119, "bond_order": 0.34, "charge": -0.78, "hydrogen_bonds_accepted": 0, "angle_from_the_leaving_atom": 86}, {"atoms": "Si2–O3", "group": "O", "length_ang": 1.595, "bond_order": 0.95, "charge": -1.09, "hydrogen_bonds_accepted": 2, "angle_from_the_leaving_atom": 116}, {"atoms": "Si2–O4", "group": "OH", "length_ang": 1.676, "bond_order": 0.71, "charge": -0.91, "hydrogen_bonds_accepted": 0, "angle_from_the_leaving_atom": 116}, {"atoms": "Si2–F7", "group": "F", "length_ang": 1.705, "bond_order": 0.49, "charge": -0.65, "hydrogen_bonds_accepted": 0, "angle_from_the_leaving_atom": 90}], "other_changing_bonds": [{"atoms": "N5–H23", "length_ang": 1.244, "bond_order": 0.48}, {"atoms": "N8–H23", "length_ang": 1.373, "bond_order": 0.37}]}, {"point": "intermediate 4", "what": "an adduct", "molecules": "Si₂H₉N₂O₂F + NH₃ + 3 H₂O", "free_energy_at_25_C_kJ_per_mol": {"ωB97M-V": 33.7, "PBE0-D3(BJ)": 32.0, "r²SCAN-D4": 24.3, "LC-ωPBE-D3(BJ)": 38.8, "ωB97M-V in C-PCM": 28.9}, "energy_without_thermal_terms_by_ωB97M-V_kJ_per_mol": -47.2, "centre": "Si2", "centre's_charge": 1.84, "centre's_neighbours": [{"atoms": "Si2–N5", "group": "NH₂(Si), which leaves", "length_ang": 1.987, "bond_order": 0.42, "charge": -0.94, "hydrogen_bonds_accepted": 0}, {"atoms": "Si2–N1", "group": "NH₃", "length_ang": 1.998, "bond_order": 0.41, "charge": -0.76, "hydrogen_bonds_accepted": 0, "angle_from_the_leaving_atom": 172}, {"atoms": "Si2–O3", "group": "OH", "length_ang": 1.646, "bond_order": 0.76, "charge": -0.96, "hydrogen_bonds_accepted": 0, "angle_from_the_leaving_atom": 89}, {"atoms": "Si2–O4", "group": "O", "length_ang": 1.593, "bond_order": 0.91, "charge": -1.08, "hydrogen_bonds_accepted": 2, "angle_from_the_leaving_atom": 93}, {"atoms": "Si2–F7", "group": "F", "length_ang": 1.655, "bond_order": 0.56, "charge": -0.61, "hydrogen_bonds_accepted": 0, "angle_from_the_leaving_atom": 87}]}, {"point": "saddle 6", "what": "Between the two ends of its descents, Si2–N5 breaks.", "unstable_mode_per_cm": "179i", "that_mode_mostly_changes": ["Si2–N5"], "free_energy_at_25_C_kJ_per_mol": {"ωB97M-V": 45.3, "PBE0-D3(BJ)": 43.8, "r²SCAN-D4": 35.5, "LC-ωPBE-D3(BJ)": 54.6, "ωB97M-V in C-PCM": 38.6}, "energy_without_thermal_terms_by_ωB97M-V_kJ_per_mol": -29.7, "centre": "Si2", "centre's_charge": 1.88, "centre's_neighbours": [{"atoms": "Si2–N5", "group": "NH₂(Si), which leaves", "length_ang": 2.426, "bond_order": 0.21, "charge": -0.98, "hydrogen_bonds_accepted": 0}, {"atoms": "Si2–N1", "group": "NH₃", "length_ang": 1.926, "bond_order": 0.45, "charge": -0.77, "hydrogen_bonds_accepted": 0, "angle_from_the_leaving_atom": 169}, {"atoms": "Si2–O3", "group": "OH", "length_ang": 1.624, "bond_order": 0.78, "charge": -0.97, "hydrogen_bonds_accepted": 0, "angle_from_the_leaving_atom": 86}, {"atoms": "Si2–O4", "group": "O", "length_ang": 1.573, "bond_order": 0.99, "charge": -1.08, "hydrogen_bonds_accepted": 2, "angle_from_the_leaving_atom": 88}, {"atoms": "Si2–F7", "group": "F", "length_ang": 1.629, "bond_order": 0.59, "charge": -0.6, "hydrogen_bonds_accepted": 0, "angle_from_the_leaving_atom": 79}]}, "the products' complex"]}, "other_minima": [{"point": "intermediate 5", "what": "an adduct", "molecules": "Si₂H₉N₂O₂F + NH₃ + 3 H₂O", "free_energy_at_25_C_kJ_per_mol": {"ωB97M-V": -5.6, "PBE0-D3(BJ)": -4.7, "r²SCAN-D4": -10.7, "LC-ωPBE-D3(BJ)": 2.3, "ωB97M-V in C-PCM": -16.2}, "energy_without_thermal_terms_by_ωB97M-V_kJ_per_mol": -87.8, "centre": "Si2", "centre's_charge": 1.85, "centre's_neighbours": [{"atoms": "Si2–N5", "group": "NH(Si), which leaves", "length_ang": 1.732, "bond_order": 0.76, "charge": -1.19, "hydrogen_bonds_accepted": 0}, {"atoms": "Si2–N1", "group": "NH₃", "length_ang": 1.968, "bond_order": 0.43, "charge": -0.77, "hydrogen_bonds_accepted": 0, "angle_from_the_leaving_atom": 90}, {"atoms": "Si2–O3", "group": "OH", "length_ang": 1.693, "bond_order": 0.66, "charge": -0.89, "hydrogen_bonds_accepted": 1, "angle_from_the_leaving_atom": 121}, {"atoms": "Si2–O4", "group": "OH", "length_ang": 1.66, "bond_order": 0.72, "charge": -0.91, "hydrogen_bonds_accepted": 1, "angle_from_the_leaving_atom": 122}, {"atoms": "Si2–F7", "group": "F", "length_ang": 1.724, "bond_order": 0.48, "charge": -0.64, "hydrogen_bonds_accepted": 0, "angle_from_the_leaving_atom": 90}], "imaginary_modes_counted_as_real_per_cm": ["8i"]}], "ways_into_side_wells": [{"from": "intermediate 1", "to": "intermediate 5", "point": "saddle 7", "what": "Between the two ends of its descents, H22 moves from N8 to N1.", "unstable_mode_per_cm": "1088i", "that_mode_mostly_changes": ["N1–H22", "N8–H22"], "free_energy_at_25_C_kJ_per_mol": {"ωB97M-V": 41.0, "PBE0-D3(BJ)": 35.3, "r²SCAN-D4": 28.1, "LC-ωPBE-D3(BJ)": 46.1, "ωB97M-V in C-PCM": 29.5}, "energy_without_thermal_terms_by_ωB97M-V_kJ_per_mol": -36.4, "centre": "Si2", "centre's_charge": 1.84, "centre's_neighbours": [{"atoms": "Si2–N5", "group": "NH(Si), which leaves", "length_ang": 1.734, "bond_order": 0.77, "charge": -1.18, "hydrogen_bonds_accepted": 0}, {"atoms": "Si2–N1", "group": "NH₃", "length_ang": 1.807, "bond_order": 0.6, "charge": -0.89, "hydrogen_bonds_accepted": 0, "angle_from_the_leaving_atom": 122}, {"atoms": "Si2–O3", "group": "OH", "length_ang": 1.751, "bond_order": 0.57, "charge": -0.91, "hydrogen_bonds_accepted": 1, "angle_from_the_leaving_atom": 95}, {"atoms": "Si2–O4", "group": "OH", "length_ang": 1.7, "bond_order": 0.67, "charge": -0.88, "hydrogen_bonds_accepted": 1, "angle_from_the_leaving_atom": 121}, {"atoms": "Si2–F7", "group": "F", "length_ang": 1.765, "bond_order": 0.44, "charge": -0.66, "hydrogen_bonds_accepted": 0, "angle_from_the_leaving_atom": 88}], "other_changing_bonds": [{"atoms": "N1–H22", "length_ang": 1.294, "bond_order": 0.44}, {"atoms": "N8–H22", "length_ang": 1.312, "bond_order": 0.43}]}], "net_reaction": {"about": "That bond's reaction with the neutral reagent, between separate molecules in the continuum with no explicit water, each at 1 mol/L but for water, which is pure. Against eight measured equilibria, ωB97M-V's net reactions are 28 kJ/mol (109%) too favourable for the four in which HF replaces a borate's OH, and 6 (47%) off on average for the rest. Against the NBS tables (Wagman et al., J. Phys. Chem. Ref. Data 11, Suppl. 2, 1982), ωB97M-V in SMD hydrates a lone HF 14 kJ/mol (43%) too weakly, and a water 4 kJ/mol (16%) too strongly, which by itself makes the side with HF too high.", "smiles": "F + N[Si](O)(O)N[SiH3] >> N[SiH3] + N[Si](O)(O)F", "free_energy_at_25_C_kJ_per_mol": {"ωB97M-V": -77.0, "PBE0-D3(BJ)": -72.2, "r²SCAN-D4": -81.1, "LC-ωPBE-D3(BJ)": -72.1, "CCSD(T)": -75.2, "ωB97M-V in C-PCM": -79.0}, "energy_without_thermal_terms_by_ωB97M-V_kJ_per_mol": -68.4}, "other_saddles_or_held_points": {"about": "These are the structures' own B3LYP-D4 energies, with no thermal terms, above the reactants' complex. None is on the paths above.", "list": [{"between": ["intermediate 5", "intermediate 3"], "is_a_saddle": true, "energy_kJ_per_mol": 16.5, "changing_bonds_ang": ["O–H 1.24", "N–H 1.26"]}, {"between": ["intermediate 4", "an adduct"], "is_a_saddle": true, "energy_kJ_per_mol": 48.7, "changing_bonds_ang": ["O–H 1.22", "N–H 1.28"]}, {"between": ["the reactants' complex", "intermediate 5"], "is_a_saddle": true, "energy_kJ_per_mol": 49.6, "changing_bonds_ang": ["Si–F 2.40", "N–H 1.08"]}, {"between": ["intermediate 3", "an adduct"], "is_a_saddle": true, "energy_kJ_per_mol": 80.2, "changing_bonds_ang": ["N–H 1.22", "O–H 1.31"]}, {"between": ["intermediate 5", "intermediate 4"], "is_a_saddle": true, "energy_kJ_per_mol": 80.8, "changing_bonds_ang": ["O–H 1.40", "N–H 1.21", "N–H 1.14", "O–H 1.33"]}]}, "starts_in_the_search": 10225, "series": ["Si–NHSiH₃, with NH₂ or OH on the centre, in which what changes is the number of OH groups on the centre", "Si(NH₂)(OH)₂–NHSiH₃ with each etchant"], "structures_ang": {"the separate cluster": ["N 1.125 -1.254 0.279", "Si 0.935 0.319 -0.343", "O 1.594 0.679 -1.817", "O 1.819 1.352 0.594", "N -0.753 0.600 -0.397", "Si -1.995 -0.100 0.591", "H 2.022 -1.561 0.650", "H 0.606 -2.039 -0.111", "H 1.221 0.232 -2.591", "H 1.634 1.355 1.545", "H -1.071 1.319 -1.048", "H -1.664 -0.005 2.036", "H -2.218 -1.538 0.284", "H -3.253 0.641 0.328"], "the reactants' complex": ["N 0.471 0.461 2.073", "Si -0.539 0.718 0.525", "O -0.268 -0.568 -0.353", "O 0.027 2.151 -0.007", "N -2.151 0.943 1.036", "Si -3.430 -0.211 1.235", "F 2.387 1.999 -0.950", "N 1.364 0.111 -2.487", "O 3.113 0.285 0.934", "O -2.050 -1.702 -1.990", "O 1.885 -2.099 0.057", "H 1.488 0.422 1.833", "H 0.239 -0.417 2.553", "H 2.837 -0.590 0.580", "H 0.969 2.168 -0.370", "H -2.400 1.908 1.266", "H -2.834 -1.558 1.392", "H -4.218 0.131 2.447", "H -4.370 -0.243 0.083", "H 2.008 -0.639 -2.758", "H 0.344 1.215 2.758", "H 1.888 0.895 -2.005", "H 0.665 -0.247 -1.786", "H -2.595 -0.981 -2.336", "H 2.923 0.930 0.205", "H 0.886 0.460 -3.323", "H -1.407 -1.257 -1.373", "H 1.738 -2.691 0.809", "H 1.030 -1.595 -0.052"], "saddle 1": ["N 0.257 1.588 0.093", "Si 1.376 0.300 0.434", "O 0.818 -0.891 1.466", "O 2.367 1.150 1.490", "N 2.447 -0.264 -0.787", "Si 2.213 -1.353 -2.106", "F -0.098 -0.841 -0.933", "N -2.525 -0.880 0.184", "O -2.023 1.482 1.641", "O -0.797 -0.102 3.618", "O -1.257 0.549 -2.858", "H 0.661 2.515 0.230", "H -0.185 1.560 -0.825", "H 0.321 -1.581 0.999", "H 3.024 0.629 1.973", "H 3.404 0.073 -0.681", "H 1.725 -2.701 -1.721", "H 1.375 -0.838 -3.217", "H 3.577 -1.551 -2.682", "H -2.536 -0.006 0.756", "H -3.271 -0.847 -0.519", "H -2.673 -1.693 0.791", "H -1.583 -0.944 -0.288", "H -1.179 1.601 1.103", "H -2.506 2.320 1.580", "H -0.172 -0.431 2.936", "H -1.343 0.532 3.110", "H -0.781 -0.005 -2.192", "H -0.635 0.631 -3.596"], "intermediate 1": ["N 0.504 0.893 -1.035", "Si -0.879 0.924 0.047", "O -1.330 -0.702 -0.482", "O -0.643 0.364 1.649", "N -2.428 1.630 -0.337", "Si -2.911 3.264 -0.101", "F -0.358 2.531 0.594", "N 0.508 -2.732 -0.332", "O 2.775 -0.139 0.210", "O 2.993 -2.123 -1.649", "O 1.229 -1.527 2.155", "H 0.437 0.270 -1.838", "H 0.845 1.802 -1.343", "H -2.089 -1.064 -0.003", "H -0.424 1.092 2.250", "H -3.115 1.020 -0.776", "H -4.324 3.376 -0.567", "H -2.887 3.706 1.319", "H -2.122 4.258 -0.879", "H -0.210 -1.971 -0.487", "H 1.329 -2.597 -0.957", "H 0.094 -3.655 -0.486", "H 0.826 -2.639 0.649", "H 2.422 -0.630 0.981", "H 1.956 0.267 -0.202", "H 2.956 -1.715 -2.528", "H 3.023 -1.361 -1.012", "H 0.505 -0.854 2.054", "H 1.319 -1.690 3.105"], "saddle 2": ["N -0.022 -0.252 1.715", "Si 1.081 0.626 0.678", "O 1.971 1.929 1.259", "O 1.314 0.123 -0.921", "N -0.269 1.776 0.049", "Si 0.052 2.745 -1.390", "F 2.377 -0.477 1.182", "N -2.400 0.382 -0.526", "O -0.636 -1.554 -2.098", "O -0.749 -2.645 0.471", "O 2.011 -3.198 0.742", "H -1.475 -3.064 0.956", "H -0.873 0.222 2.012", "H -3.131 0.953 -0.957", "H 2.072 -0.467 -1.038", "H -0.566 2.389 0.815", "H -0.748 3.993 -1.290", "H -0.396 1.994 -2.585", "H 1.478 3.113 -1.545", "H -2.101 -0.338 -1.197", "H 0.400 -0.710 2.522", "H 2.804 1.669 1.678", "H -2.800 -0.085 0.291", "H -0.766 -2.094 -1.288", "H 0.038 -0.902 -1.807", "H -0.579 -1.769 0.928", "H -1.362 1.076 -0.219", "H 1.036 -3.172 0.645", "H 2.239 -2.264 0.919"], "intermediate 2": ["N -1.209 1.696 -0.259", "Si -0.304 0.550 -1.215", "O 0.146 -0.903 -0.545", "O 0.339 0.968 -2.710", "N 1.404 1.274 -0.454", "Si 2.845 0.212 -0.616", "F -1.740 -0.070 -1.911", "N -1.294 -3.152 -0.951", "O 1.372 1.424 2.492", "O -2.263 0.487 2.063", "O 0.078 -0.987 2.216", "H -2.107 1.973 -0.653", "H -0.740 2.522 0.108", "H -0.429 -1.718 -0.736", "H -0.242 0.743 -3.452", "H 1.287 1.470 0.559", "H 4.040 1.089 -0.577", "H 2.806 -0.504 -1.904", "H 2.872 -0.711 0.533", "H 1.582 2.186 -0.889", "H -0.865 -3.966 -0.503", "H -1.401 -3.385 -1.941", "H -2.239 -3.072 -0.567", "H 0.923 0.541 2.494", "H 0.722 2.032 2.874", "H -1.904 0.908 1.231", "H -3.061 0.016 1.780", "H -0.822 -0.593 2.294", "H 0.203 -1.028 1.238"], "saddle 3": ["N 1.778 -0.094 0.761", "Si 1.406 1.289 -0.201", "O 0.493 1.059 -1.511", "O 1.134 2.720 0.570", "N -1.012 0.861 1.069", "Si -1.056 1.299 2.750", "F 2.878 1.546 -0.884", "N -1.892 0.065 -1.911", "O -1.622 -2.109 0.320", "O 0.982 -2.425 -0.541", "O 1.375 -1.186 -3.050", "H 2.773 -0.195 0.971", "H 1.252 -0.224 1.623", "H -2.679 0.703 -1.774", "H 1.899 3.309 0.651", "H -1.585 1.455 0.468", "H 0.112 0.680 3.427", "H -0.982 2.774 2.859", "H -2.279 0.837 3.466", "H -0.477 0.687 -1.586", "H -2.057 -0.751 -1.314", "H -1.240 -0.117 0.858", "H -1.937 -0.255 -2.881", "H -1.825 -2.714 1.048", "H -0.700 -2.331 0.048", "H 1.336 -1.618 -0.067", "H 1.510 -3.171 -0.220", "H 1.136 -0.315 -2.673", "H 1.279 -1.778 -2.274"], "the products' complex": ["N -0.987 -2.953 -0.793", "Si 0.472 -1.619 -0.777", "O -0.202 -1.023 -2.173", "O 1.499 -2.942 -0.841", "N -0.641 2.070 -0.247", "Si 0.366 3.178 0.642", "F 1.776 -0.510 -0.778", "N 1.407 0.190 2.501", "O 0.413 1.602 -2.808", "O -2.751 -0.552 1.151", "O -0.122 -1.098 0.684", "H -0.986 -3.518 -1.647", "H -1.907 -2.508 -0.732", "H -0.631 1.100 0.080", "H 2.437 -2.702 -0.859", "H -1.616 2.354 -0.363", "H 0.047 3.282 2.093", "H 0.201 4.518 0.030", "H 1.772 2.728 0.512", "H 1.783 -0.521 3.132", "H -0.920 -3.603 -0.005", "H -3.126 -1.347 1.557", "H -0.197 1.948 -3.477", "H 0.124 -0.142 -2.470", "H 0.013 1.861 -1.932", "H 2.210 0.702 2.128", "H -1.799 -0.771 1.003", "H 0.482 -0.571 1.306", "H 0.884 0.847 3.085"], "saddle 4": ["N 0.252 0.116 2.917", "Si -0.019 0.555 1.111", "O 0.797 -0.549 0.321", "O 0.657 2.060 1.186", "N -1.729 0.519 1.038", "Si -2.847 1.082 -0.166", "F -0.602 1.898 -1.041", "N 0.258 0.241 -2.819", "O 2.758 0.054 -1.356", "O 2.152 -2.489 1.567", "O -0.511 -2.138 -1.347", "H 1.251 0.125 3.157", "H -0.087 -0.826 3.147", "H 2.061 -0.178 -0.674", "H 0.426 2.503 0.341", "H -2.184 -0.023 1.774", "H -4.161 0.595 0.365", "H -3.001 2.552 -0.271", "H -2.731 0.466 -1.509", "H 0.068 0.476 -3.796", "H -0.211 0.766 3.563", "H 1.276 0.179 -2.646", "H -0.157 -0.676 -2.574", "H 2.952 -2.069 1.915", "H 3.312 -0.737 -1.429", "H -0.140 0.975 -2.146", "H 1.659 -1.752 1.112", "H -1.443 -2.156 -1.084", "H -0.057 -1.570 -0.657"], "intermediate 3": ["N -1.192 -0.583 2.331", "Si -0.349 0.703 1.008", "O 0.772 -0.412 0.632", "O -0.101 1.670 2.371", "N -1.867 0.770 0.154", "Si -2.186 1.685 -1.269", "F 0.280 1.948 -0.042", "N 2.409 0.226 -1.287", "O 2.066 -1.736 2.497", "O -0.088 -2.305 -0.981", "O 0.586 -0.921 -3.251", "H -1.505 -1.447 1.878", "H -1.995 -0.200 2.838", "H 2.537 -1.074 3.023", "H 0.307 2.520 2.152", "H -2.630 0.168 0.456", "H -3.575 1.356 -1.695", "H -2.124 3.158 -1.073", "H -1.289 1.359 -2.412", "H 3.305 -0.263 -1.217", "H -0.502 -0.862 3.033", "H 1.910 -0.086 -2.142", "H 2.580 1.233 -1.340", "H -1.041 -2.412 -0.844", "H 1.573 -1.205 1.797", "H 1.755 -0.006 -0.429", "H 0.198 -1.600 -0.316", "H -0.086 -0.236 -3.389", "H 0.252 -1.450 -2.482"], "saddle 5": ["N -0.738 2.248 -0.271", "Si -1.377 0.275 0.166", "O -1.349 -0.051 -1.396", "O -2.624 0.985 1.033", "N 0.200 0.084 1.063", "Si 0.243 0.325 2.821", "F -1.883 -1.245 0.749", "N 0.997 -2.313 0.387", "O -0.818 -2.535 -2.070", "O 0.847 0.475 -2.709", "O 2.450 1.090 -0.587", "H -1.430 2.713 -0.865", "H 0.132 2.235 -0.810", "H -1.091 -1.602 -1.792", "H -2.727 1.944 0.983", "H 0.956 0.637 0.620", "H 1.614 0.012 3.284", "H -0.088 1.730 3.153", "H -0.732 -0.592 3.446", "H 0.471 -2.561 -0.463", "H -0.574 2.863 0.532", "H 1.996 -2.340 0.169", "H 0.580 -1.069 0.793", "H -0.019 0.270 -2.222", "H -1.583 -3.093 -1.871", "H 0.813 -3.030 1.094", "H 1.096 -0.353 -3.144", "H 1.935 0.877 -1.407", "H 2.703 2.020 -0.684"], "intermediate 4": ["N -1.976 0.116 1.079", "Si -0.530 -0.176 -0.269", "O -1.023 1.113 -1.166", "O 0.620 -0.161 0.833", "N 0.727 -0.648 -1.733", "Si 2.258 0.286 -1.697", "F -1.315 -1.592 -0.610", "N -2.746 3.009 -0.257", "O 1.954 -2.329 1.358", "O 0.569 1.367 2.960", "O 1.672 -3.387 -1.139", "H -2.920 0.161 0.684", "H -1.832 0.977 1.616", "H -2.467 3.411 0.641", "H 0.575 0.763 2.151", "H 0.957 -1.656 -1.638", "H 3.192 -0.389 -0.779", "H 2.818 0.278 -3.071", "H 1.984 1.676 -1.287", "H 1.461 -1.463 1.165", "H -1.977 -0.648 1.760", "H -2.773 3.784 -0.925", "H -1.676 1.788 -0.794", "H 2.874 -2.072 1.513", "H 0.251 -0.556 -2.638", "H 0.259 0.805 3.685", "H -3.712 2.689 -0.145", "H 0.978 -4.062 -1.097", "H 1.798 -3.088 -0.201"], "saddle 6": ["N -2.827 0.414 0.790", "Si -1.237 0.085 -0.246", "O -1.135 1.571 -0.892", "O -0.320 -0.477 0.902", "N 0.489 -0.541 -1.831", "Si 2.089 -0.059 -1.308", "F -2.072 -0.918 -1.222", "N 0.258 3.332 0.503", "O 0.502 -2.952 0.991", "O 1.265 1.034 2.401", "O 0.342 -3.618 -1.659", "H -3.604 0.786 0.233", "H -2.645 1.098 1.533", "H 1.011 3.788 -0.016", "H 0.654 0.466 1.846", "H 0.390 -1.560 -1.931", "H 2.543 -1.000 -0.262", "H 3.076 -0.083 -2.422", "H 2.041 1.322 -0.778", "H 0.207 -1.986 0.962", "H -3.171 -0.433 1.255", "H 0.693 2.780 1.251", "H -0.290 4.073 0.947", "H 1.438 -2.923 1.237", "H 0.183 -0.113 -2.707", "H 0.880 1.019 3.288", "H -0.596 2.285 -0.373", "H -0.552 -3.960 -1.805", "H 0.386 -3.431 -0.687"], "intermediate 5": ["N 0.126 -0.756 1.767", "Si 0.745 0.381 0.285", "O 1.822 -0.876 -0.071", "O -0.784 0.278 -0.354", "N 1.185 1.627 1.405", "Si 1.912 3.145 1.017", "F 1.349 1.328 -1.022", "N -1.454 1.656 -2.579", "O 0.937 -3.362 -0.868", "O -2.868 -1.400 -0.073", "O -1.203 -3.412 0.913", "H -0.245 -1.668 1.459", "H -0.628 -0.310 2.297", "H 0.670 -3.273 -1.795", "H -0.984 0.810 -1.196", "H 1.005 1.484 2.397", "H 2.085 3.881 2.299", "H 3.252 3.019 0.387", "H 1.079 3.990 0.122", "H -0.959 1.317 -3.408", "H 0.875 -0.959 2.436", "H -2.453 1.602 -2.792", "H -1.227 2.650 -2.491", "H -3.456 -1.046 0.610", "H 1.260 -2.466 -0.609", "H 2.450 -0.644 -0.771", "H -2.121 -0.748 -0.138", "H -1.865 -2.782 0.549", "H -0.502 -3.468 0.224"], "saddle 7": ["N -1.162 0.116 0.671", "Si -0.702 -0.458 -0.980", "O -0.020 1.122 -1.302", "O 0.824 -1.196 -1.108", "N -1.809 -0.433 -2.314", "Si -2.951 -1.650 -2.752", "F -1.369 -2.026 -0.518", "N 0.657 -0.349 2.478", "O 2.954 -0.421 0.416", "O 0.858 2.672 2.909", "O 1.834 2.150 0.413", "H -1.302 1.127 0.723", "H -2.009 -0.333 1.023", "H 0.432 1.185 -2.155", "H 0.779 -2.158 -1.002", "H -1.810 0.407 -2.889", "H -3.992 -1.901 -1.720", "H -3.651 -1.167 -3.975", "H -2.332 -2.960 -3.084", "H 0.794 0.529 2.992", "H 1.552 -0.599 2.044", "H -0.256 -0.144 1.558", "H 0.396 -1.085 3.139", "H 2.240 -0.720 -0.201", "H 3.789 -0.612 -0.036", "H 1.226 2.527 1.999", "H 1.534 3.188 3.372", "H 2.385 1.340 0.496", "H 1.113 1.849 -0.197"]}, "run_times": ["search by a learned potential (OrbMol-v2) plus a model of solvation (29 atoms): 872 s on 32 vCPUs (AMD EPYC).", "convergence of saddles, with the descents to their ends, by B3LYP-D4 in C-PCM water, in PySCF, 11 runs (29 atoms): 340 to 757 s each on 8 vCPUs (AMD EPYC, Intel Xeon).", "relaxation of the lowest candidates by B3LYP-D4 in C-PCM water, in PySCF, 7 runs (29 atoms): 315 to 538 s each on 8 vCPUs (AMD EPYC, Intel Xeon).", "vibrations by B3LYP-D4 in C-PCM water, in PySCF, 15 runs (14 to 29 atoms): 113 to 1,419 s each on 16 vCPUs (AMD EPYC, Intel Xeon).", "def2-TZVPD single points in PySCF, in four functionals in SMD water, and in ωB97M-V also in C-PCM and a vacuum, 22 runs (2 to 29 atoms): 11 to 1,556 s each on 4 vCPUs (AMD EPYC, Intel Xeon).", "search by a learned potential (OrbMol-v2) plus a model of solvation, 3 runs (14 to 15 atoms): 58 to 397 s each on 16 vCPUs (AMD EPYC).", "relaxation of the lowest candidates by B3LYP-D4 in C-PCM water, in PySCF, 9 runs (2 to 15 atoms): 12 to 224 s each on 4 vCPUs (AMD EPYC, Intel Xeon).", "vibrations by B3LYP-D4 in C-PCM water, in PySCF, 4 runs (2 to 15 atoms): 7 to 250 s each on 4 vCPUs (AMD EPYC).", "search by a learned potential (OrbMol-v2) plus a model of solvation, 3 runs (2 to 9 atoms): 11 to 216 s each on 4 vCPUs (AMD EPYC)."]}